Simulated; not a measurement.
{"formula": "Cd2SiO4", "space_group": "Fddd", "property": "relaxed structure and ground state", "method": {"name": "vdW-DF2", "program": "VASP 6.6.1", "in_general": "The crystal is relaxed with density functional theory in VASP, a plane-wave PAW code, using vdW-DF2, a nonlocal van der Waals functional, with spin. DFT starts from a learned potential's guess (PET-MAD or PET-OMat) where that lies near the starting structure, and from the starting structure too where the guess goes far. A few collinear magnetic orders are tried wherever a moment survives, and the relaxation keeps the starting symmetry unless such an order lowers it. All this is at 0 K, for perfectly ordered crystals, without zero-point energy, spin–orbit coupling or a Hubbard U. VASP gives the energies, forces and stresses, and our own optimiser moves the atoms and the cell, with the stress corrected for the finite cutoff."}, "structure": {"origin_choice": 2, "cell": {"a": 6.185, "b": 10.149, "c": 12.136}, "sites": [["Cd", "16f", 0.125, 0.4417, 0.125], ["Si", "8a", 0.125, 0.125, 0.125], ["O", "32h", 0.0291, 0.2728, 0.4483]], "relaxed_in": "vdW-DF2", "starting_structure": "a calculated one from the Materials Project", "before_relaxation": {"space_group": "Fddd", "origin_choice": 2, "cell": {"a": 6.018, "b": 9.836, "c": 11.923}, "sites": [["Cd", "16f", 0.125, 0.4408, 0.125], ["Si", "8a", 0.125, 0.125, 0.125], ["O", "32h", 0.0307, 0.2712, 0.4487]]}}, "values": {"volume_Å3_per_atom": 13.6, "density_g_per_cm3": 5.53, "formation_energy_eV_per_atom": -2.004, "band_gap_eV": 1.31, "least_direct_gap_eV": 1.37, "magnetic_order": "none"}, "notes_on_the_results": {"notes": ["Relaxed Cd₂SiO₄: space group Fddd, 14 atoms in the primitive cell, 13.60 Å³ per atom, 5.53 g/cm³", "Neighbours: Cd has 6 O (2 at 2.25, 2 at 2.46 and 2 at 2.54 Å) [distorted CdO₆ trigonal prism]. Si has 4 O at 1.67 Å [SiO₄ tetrahedron, angles 103 to 115°]. O has 1 Si at 1.67 Å and 3 Cd (1 at 2.25, 1 at 2.46 and 1 at 2.54 Å). The shortest Cd–Si distance is 3.21 Å and Cd–Cd 3.38 Å.", "Formation energy: −2.004 eV per atom, from hcp Cd (space group P6_3/mmc), Si (space group Fd-3m) and O₂ molecules.", "Magnetism: no moments survive from a start with parallel spins.", "Band gap (vdW-DF2): 1.31 eV, indirect, from a point near k = (0, 0, 0.55) to Γ. At their nearest, the two edges' k-points lie 0.29 Å⁻¹ apart. The least direct gap is 1.37 eV, at Γ. Here k is in the reciprocal axes of the conventional cell."]}, "run_times": {"this_calculation": ["VASP, vdW-DF2 single point, 2 runs (14 atoms): 56 s (3×3×3 k-mesh, spin-polarised, light settings) and 1.9 min (5×5×5 k-mesh) on 16 vCPUs (AMD EPYC).", "The learned potential PET-OMat, finite-difference Hessian to precondition DFT's relaxation (14 atoms): 12 s on 4 vCPUs (AMD EPYC).", "VASP, vdW-DF2 relaxation (14 atoms, 3×3×3 k-mesh, 4 steps): 88 s on 16 vCPUs (AMD EPYC).", "VASP, vdW-DF2 single point with band energies (14 atoms, 48 k-points, bands at 69 k-points): 2.9 min on 16 vCPUs (AMD EPYC).", "Together these used 1.9 vCPU-hours."]}}